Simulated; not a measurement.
{"formula": "Mn2Si", "space_group": "P-62m", "property": "relaxed structure and formation energy", "method": {"name": "r²SCAN", "program": "dft", "known_error": "On magnetic metals in our tests, it missed measured formation enthalpies by 0.08 eV per atom and volumes by 2% on average. Its competing phases and elements may have used any of our builds. Put on one zero, their energies agreed within 0.13 meV per atom in nine of ten, but about one magnetic run in fifty ended in another state."}, "notes": ["A learned potential took the relaxation's first steps, and DFT finished it. No distortion of lower symmetry was looked for, except any that an order of spins or orbitals brings, so the crystal may be unstable against one.", "The hull is built from a list of measured and predicted phases of these elements, in the same method. Most of those were relaxed by a learned potential and then loosely by DFT, which in a few left the potential's cell as it was.", "In our tests the cohesive energies of 22 transition metals missed by 0.4 eV per atom on average, and a compound carries its elements' errors in proportion.", "The states at the Fermi level are averaged over about 0.1 eV.", "A label such as Mn1 counts that element's sites, in the structure's order.", "The formation energy is relative to antiferromagnetic δ-Mn (lower in r²SCAN than its usual form) and diamond Si.", "r²SCAN can give a metal moments that are too large, or that the real one lacks, and can choose the wrong order.", "r²SCAN's large moments on Mn made several metals' volumes over 5% too large in our tests."], "values": {"formation_energy_eV_per_atom": -0.318, "energy_above_hull_meV_per_atom": 29, "cohesive_energy_eV_per_atom": 4.03, "band_gap_eV": 0.0, "states_at_fermi_level_per_eV_per_atom": 0.35, "unenhanced_sommerfeld_coefficient_mJ_per_K2_per_mol_of_atoms": 0.83, "density_g_per_cm3": 5.86, "volume_Å3_per_atom": 13.02, "magnetic_order": "ferromagnetic", "kind_of_order_is_decided_in_this_method": true, "net_moment_μB_per_formula_unit": 5.99, "dimensions_of_bonding": 3, "is_polar": false, "nearest_neighbours_Å": {"Mn–Si": 2.34}, "neighbours": {"Mn1": "5 Si at 2.56 Å and 6 Mn (2 at 2.74 and 4 at 2.79 Å)", "Mn2": "4 Si (2 at 2.34 and 2 at 2.41 Å) and 8 Mn (2 at 2.74, 4 at 2.79 and 2 at 2.90 Å)", "Si1": "9 Mn (6 at 2.34 and 3 at 2.56 Å) [tricapped trigonal prism]", "Si2": "9 Mn (3 at 2.41 and 6 at 2.56 Å)"}, "shortest_distances_of_other_pairs_Å": {"Si–Si": 3.28}, "lowest_mixture_of_other_formulas": [{"formula": "Mn5Si3", "space_group": "P6_3/mcm", "share_of_atoms": 0.667, "formation_energy_eV_per_atom": -0.378, "structure_is_from": "the Materials Project"}, {"formula": "Mn3Si", "space_group": "I4/mmm", "share_of_atoms": 0.333, "formation_energy_eV_per_atom": -0.283, "structure_is_from": "our own calculations"}], "energy_above_that_mixture_meV_per_atom": 29}, "measured": ["Measured on Mn2Si (phase not stated): density 6.2 g/cm³ (288 K)."], "structure": {"cell": {"a": 6.424, "c": 3.28}, "sites": [["Mn", "3f", 0.3987, 0, 0], ["Mn", "3g", 0.7395, 0, 0.5], ["Si", "1a", 0, 0, 0], ["Si", "2d", "1/3", "2/3", 0.5]], "relaxed_in": "r²SCAN", "before_relaxation": {"source": "a calculated one from the Open Quantum Materials Database", "space_group": "P-62m", "cell": {"a": 6.387, "c": 3.008}, "sites": [["Mn", "3f", 0.3961, 0, 0], ["Mn", "3g", 0.7362, 0, 0.5], ["Si", "1a", 0, 0, 0], ["Si", "2d", "1/3", "2/3", 0.5]]}}, "notes_on_the_results": {"notes": ["Another structure of this formula, one built by analogy with a form of Ni₂Si, in space group Pnma, lies 50 meV per atom above the crystal."]}, "run_times": {"relaxation_and_ground_state": ["The learned potential PET-OMat, first guess at the structure, which DFT may not use (9 atoms): 10 s on 4 vCPUs (AMD EPYC).", "r²SCAN single point, 11 runs (9 atoms, spin-polarised): from 12 s (128 k-points) to 33 s (960 k-points) on 4 vCPUs (AMD EPYC), summing to 3.8 min.", "r²SCAN single point, 8 runs (spin-polarised): from 8 s (18 atoms, 6×6×6 k-mesh, light settings) to 41 s (18 atoms, 396 k-points) on 16 vCPUs (AMD EPYC), summing to 2.2 min.", "r²SCAN relaxation, 6 runs (spin-polarised): from 12 s (9 atoms, 432 k-points, 7 steps) to 42 s (18 atoms, 180 k-points, 10 steps) on 16 vCPUs, summing to 2.7 min.", "r²SCAN single point with band energies (9 atoms, 960 k-points, bands at 162 k-points, spin-polarised): 22 s on 16 vCPUs (AMD EPYC).", "Together these used 1.7 vCPU-hours."]}}